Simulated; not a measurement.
{"formula": "Be2SiO4", "space_group": "R-3", "property": "the elastic constants, and the bulk, shear and Young's moduli", "method": {"name": "small strains, starting from the crystal as relaxed in PBEsol", "program": "our DFT code", "run_in": "PBEsol", "as_run": ["Our DFT code strained the relaxed crystal, in PBEsol."], "in_general": "The cell is strained slightly along each independent direction, its atoms are relaxed, and the elastic constants are read from the stresses, in the ground state's own method and magnetic order. The moduli are Hill's means for a dense polycrystal at 0 K. They say how a perfect crystal gives at first, and nothing of when it yields or breaks. Our DFT code, VASP or ABINIT gives the forces and stresses, and our own scripts fit the constants to them. Outside our DFT code they also relax the atoms, and they correct VASP's stress for its cutoff."}, "notes": ["Our DFT code strained the relaxed crystal, in PBEsol."], "structure": {"cell": {"a": 12.489, "c": 8.25}, "sites": [["Be", "18f", 0.0161, 0.2101, 0.4156], ["Be", "18f", 0.0179, 0.212, 0.0844], ["Si", "18f", 0.0164, 0.212, 0.75], ["O", "18f", 0.0005, 0.6677, 0.5834], ["O", "18f", 0.0872, 0.2089, 0.5841], ["O", "18f", 0.088, 0.2094, 0.2497], ["O", "18f", 0.0884, 0.2102, 0.9158]], "relaxed_in": "PBEsol", "starting_structure": "a measured one from the Crystallography Open Database"}, "values": {"bulk_modulus_in_GPa": 182, "shear_modulus_in_GPa": 95, "Young's_modulus_in_GPa": 243}, "notes_on_the_results": {"notes": ["Elastic constants in GPa (atoms relaxed under strains of about 1%, x along a and y in the plane of a and b): C₁₁ = 314, C₁₂ = 136, C₁₃ = 90.3, C₃₃ = 380, C₄₄ = 83.0, C₁₄ = 0.3, C₁₅ = 0.0.", "A polycrystal, by Hill's mean: bulk modulus 182 GPa, shear modulus 95.2 GPa, Young's modulus 243 GPa, Poisson's ratio 0.28."]}, "run_times": {"this_calculation": ["Our DFT code, PBEsol relaxation in a fixed cell for the elastic constants, 5 runs (42 atoms, 4×4×4 k-mesh): from 5 s (2 steps) to 27 s (4 steps) on 16 vCPUs, summing to 85 s."]}}